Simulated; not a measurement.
{"formula": "RbTlGeS3", "space_group": "C2/m", "property": "refractive index and optical absorption", "method": {"name": "r²SCAN+rVV10 by independent particles, moved to HSE06's gap, without excitons, local fields, phonons or spin–orbit coupling", "program": "dft", "known_error": "In our tests on 54 crystals with direct gaps over 1.2 eV, it missed the refractive index measured below the gap by 3% on average, while Abbe numbers were about a quarter too high, and absorption near the edge was often only half the measured."}, "notes": ["If p, d or f levels of Tl form a band edge, spin–orbit coupling mixes them, which can brighten a weak or forbidden transition, though not one that parity forbids.", "The onsets share the error of HSE06's gap. In our tests on 150 semiconductors to which it gave 1 to 4 eV, HSE06 missed the measured gap by 0.3 eV on average, and was up to about 1 eV too narrow in ionic ones.", "Coordinates of k are in the reciprocal axes of the conventional cell.", "The remaining notes are on the crystal's structure and ground state.", "The gap in r²SCAN+rVV10 is typically 20 to 30% too narrow, by our tests."], "structure": {"cell": {"a": 12.911, "b": 6.745, "c": 9.462, "beta": 124.55}, "sites": [["Rb", "4i", 0.2035, 0, 0.8263], ["Tl", "4i", 0.4013, 0, 0.6125], ["Ge", "4i", 0.117, 0, 0.1887], ["S", "4g", 0, 0.248, 0], ["S", "4i", 0.1109, 0, 0.4126], ["S", "4i", 0.3055, 0, 0.2444]], "relaxed_in": "r²SCAN+rVV10", "starting_structure": "a calculated one from the Open Quantum Materials Database"}, "values": {"refractive_index_at_long_wavelengths": 2.28, "electronic_permittivity": 5.21, "refractive_index_at_589_nm": 2.43, "refractive_index_at_589_nm_by_polarisation": {"along b": 2.34, "at 23° from a": 2.39, "at 58° from c": 2.55}, "birefringence_at_long_wavelengths": 0.176, "birefringence_at_589_nm": 0.21, "abbe_number": 10, "onset_of_direct_absorption_at_1_per_μm_eV": 3.05, "onset_above_band_gap_eV": 0.5, "onset_of_direct_absorption_at_10_per_μm_eV": 3.29, "direct_absorption_at_589_nm_per_μm": 0, "efficiency_of_an_ideal_solar_cell_0.5_μm_thick_by_direct_absorption_percent": 3.4}, "ground_state": {"method": "r²SCAN+rVV10", "program": "dft", "energy_above_hull_meV_per_atom": 0, "magnetic_order": "none"}, "notes_on_the_results": {"notes": ["Every transition is moved up by 0.54 eV, which makes the least direct gap 2.96 eV, as in HSE06. The band gap in HSE06 is 2.55 eV, and without phonons nothing is absorbed between the two.", "The transition across r²SCAN+rVV10's least direct gap, at the zone-boundary point k = (0, 0, 0.5), is forbidden or nearly so: its Kane energy 2|p|²/m is under 0.01 eV. The first transition at that point whose mean Kane energy is 1 eV or more lies 1.55 eV higher.", "The polarisations' onsets lie close together: their spread, from where one reaches 1 per μm to where all do, is 0.07 eV.", "Up to 10 eV, the mean ε₂, smoothed by 0.1 eV, has a peak of 7.9 at 7.2 eV.", "Sunlight (AM1.5G) offers 5.6 mA/cm² above the band gap of 2.55 eV, of which a film 500 nm thick on a mirror, with no reflection at its front, absorbs 1.7 by direct transitions. With only the radiative loss of a perfect absorber with that gap, a film's efficiency would be 3.4%. With so indirect a gap a real film also absorbs with a phonon's help, as silicon does, and could be far more efficient.", "The remaining notes are on the crystal's structure and ground state.", "The crystal's relaxation began in space group P-1 with 12 atoms in the primitive cell, and ended within 0.03 Å of the higher symmetry of space group C2/m."]}, "run_times": {"this_property": ["HSE06 single point with band energies (12 atoms, 40 k-points, bands at 7 k-points): 15 s on 32 vCPUs (AMD EPYC).", "r²SCAN+rVV10 single point with independent-particle optics (12 atoms, 60 k-points, 115 bands, k·p interpolation between the k-points): 21 s on 16 vCPUs (Intel Xeon).", "r²SCAN+rVV10 single point with independent-particle optics (12 atoms, 60 k-points, 1 k-point for the optics, 23 empty bands): 11 s on 16 vCPUs (Intel Xeon).", "Together these used 17 vCPU-minutes."]}}